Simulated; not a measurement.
{"formula": "Er3Al5O12", "space_group": "Ia-3d", "property": "the elastic constants, and the bulk, shear and Young's moduli, in HSE06", "method": {"name": "small strains in HSE06, starting from the crystal as relaxed in HSE06", "program": "dft", "run_in": "HSE06", "as_run": ["The DFT code strained the relaxed crystal in HSE06. Its stresses are corrected for a coarse k-mesh by runs of r²SCAN."], "in_general": "The crystal is relaxed in HSE06, with D3 dispersion if its ground state is in HSE06+D3 or has layers, chains or molecules, and strained slightly along each independent direction, in its magnetic order. Each cell's atoms are relaxed on a coarse k-mesh, and r²SCAN's change of stress on a fine one corrects for that, except in magnetic, correlated or nearly gapless insulators. The moduli are Hill's means at 0 K. The DFT code relaxes the crystal and each strained cell's atoms, and gives the stresses. Our own scripts combine them and fit the constants.", "caveats": ["Our PAW files hold the 4f electrons of Er in the core, as those of a trivalent ion, so its 4f moments and levels are left out unless a method treats that shell by name."]}, "notes": ["The DFT code strained the relaxed crystal in HSE06. Its stresses are corrected for a coarse k-mesh by runs of r²SCAN."], "structure": {"cell": {"a": 11.931}, "sites": [["Er", "24c", 0.125, 0, 0.25], ["Al", "16a", 0, 0, 0], ["Al", "24d", 0.375, 0, 0.25], ["O", "96h", 0.0299, 0.0514, 0.6494]], "relaxed_in": "HSE06", "starting_structure": "a measured one from the Crystallography Open Database"}, "values": {"bulk_modulus_in_HSE06_in_GPa": 191, "shear_modulus_in_HSE06_in_GPa": 116, "Young's_modulus_in_HSE06_in_GPa": 290}, "notes_on_the_results": {"notes": ["Elastic constants in GPa (atoms relaxed under strains of about 1%): C₁₁ = 341, C₁₂ = 116, C₄₄ = 119.", "A polycrystal, by Hill's mean: bulk modulus 191 GPa, shear modulus 116 GPa, Young's modulus 290 GPa, Poisson's ratio 0.25.", "Held at HSE06's lattice and not its own, and with its atoms relaxed, r²SCAN gives a bulk modulus of 195 GPa and a shear modulus of 117 GPa."]}, "run_times": {"this_calculation": ["r²SCAN relaxation in a fixed cell for the elastic constants, 3 runs (80 atoms, 3×3×3 k-mesh): from 33 s to 95 s (both of those: 5 steps) on 16 vCPUs, summing to 2.8 min.", "HSE06 relaxation in a fixed cell for the elastic constants, 2 runs (80 atoms, 2 k-points): 7.3 min (4 steps) and 9.1 min (3 steps) on 16 vCPUs (AMD EPYC).", "r²SCAN single point for the elastic constants, 2 runs (80 atoms, 2 k-points): 11 to 12 s each on 4 vCPUs (AMD EPYC).", "r²SCAN single point for the elastic constants, 2 runs (80 atoms, 3×3×3 k-mesh): 18 to 19 s each on 16 vCPUs.", "Together these used 5.3 vCPU-hours."]}}